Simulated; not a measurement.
{"formula": "LaSbS2Br2", "space_group": "P2_1/c", "property": "point defect", "of": {"defect": "Br vacancy", "site": ["Br", "4e", 0.4223, 0.1208, 0.3685]}, "method": {"name": "HSE06 supercell at one k-point, with the atoms held where r²SCAN+rVV10 left them after a search in PBEsol, and corrected for its size", "program": "VASP 6.6.1, with our DFT code for the band gap and the permittivities, our DFT code for the search for higher spins, and pydefect 0.10.1 for the correction", "known_error": "Seven anion vacancies' levels were 0.5 eV from measured ones on average."}, "notes": ["Charges from +1 to −1 were calculated, in a supercell of 96 atoms whose images lie 12.7 Å apart. There, at one mean-value k-point, away from Γ, VASP relaxed eight defect structures with PBEsol, and then, with r²SCAN+rVV10, the best at each charge that the defect held. A relaxation stops, often at its first step in the second functional, once it is predicted to gain under 4 meV more in the first or 8 meV in the second, and that gain is counted. One that runs out of steps may have up to 50 meV left. The size correction (after Kumagai and Oba) uses a static permittivity of 9.7 to 13.4 by axis. Of three sites it is on the one that is lowest at a charge of +1, by 0.07 and 0.08 eV in PBEsol. Its other charges were started only there, and on another site its levels may differ. Of the four sites that Br has, only three were calculated.", "Only the nearest neighbours are listed, so longer bonds may be left out.", "The remaining notes are on the crystal's structure and ground state.", "The gap in r²SCAN+rVV10 is typically 20 to 30% too narrow, by our tests."], "caution": "Some of these results are doubtful; see the notes after them.", "values": {"host_band_gap_eV": 2.99, "stable_charges": [1, 0, -1], "further_charges_may_be_stable": true, "transition_levels": [{"charges": "+1/0", "above_valence_band_eV": 2.35, "below_conduction_band_eV": 0.64}, {"charges": "0/-1", "above_valence_band_eV": null, "below_conduction_band_eV": null}]}, "structure": {"cell": {"a": 8.796, "b": 9.226, "c": 17.235, "beta": 104.43}, "sites": [["La", "4e", 0.1125, 0.1307, 0.2354], ["La", "4e", 0.3775, 0.6239, 0.256], ["Sb", "4e", 0.2277, 0.6584, 0.9462], ["Sb", "4e", 0.2328, 0.0464, 0.9569], ["S", "4e", 0.0287, 0.6498, 0.4492], ["S", "4e", 0.1613, 0.6699, 0.8017], ["S", "4e", 0.1644, 0.0703, 0.8121], ["S", "4e", 0.4262, 0.6481, 0.4483], ["Br", "4e", 0.0532, 0.617, 0.1261], ["Br", "4e", 0.3375, 0.5668, 0.6573], ["Br", "4e", 0.3419, 0.1801, 0.6647], ["Br", "4e", 0.4223, 0.1208, 0.3685]], "relaxed_in": "r²SCAN+rVV10", "starting_structure": "a measured one from the Crystallography Open Database"}, "ground_state": {"method": "r²SCAN+rVV10", "program": "our DFT code", "energy_above_hull_meV_per_atom": 0, "magnetic_order": "none"}, "notes_on_the_results": {"notes": ["VASP then ran HSE06 on four of the defect's structures and on the perfect cell, with the atoms held. Those are the states that were stable in r²SCAN or might become so, and the hybrid hasn't tested any other charge. The valence-band top is the perfect cell's highest level, moved by r²SCAN's step from its k-point to the true top, and the gap of 3.0 eV is HSE06's by our DFT code. These values leave out spin–orbit coupling, which narrows the ground state's gap by 0.07 eV.", "As the Fermi level rises through the gap, the defect's charge goes from +1 to 0, then −1. (+1/0) lies 2.35 eV above the valence-band top and 0.64 eV below the conduction-band bottom.", "At a charge of +1, its 2 nearest La (at first 3.09 Å away) move about 0.2 Å outwards, its 3 nearest S (at first 3.53 to 3.77 Å away) move about 0.15 Å inwards, its nearest Sb (at first 3.54 Å away) moves about 0.1 Å outwards, and its 2 nearest Br (at first 3.60 to 3.67 Å away) move about 0.2 Å inwards. At a charge of 0, with one unpaired electron and 70% of the atoms' spin on one Sb, its 2 nearest La (at first 3.09 Å away) move about 0.2 Å outwards, its 3 nearest S (at first 3.53 to 3.77 Å away) move about 0.15 Å inwards, its nearest Sb (at first 3.54 Å away) moves about 0.4 Å inwards, and its 2 nearest Br (at first 3.60 to 3.67 Å away) move about 0.2 Å inwards. At a charge of −1, one Sb atom nearby moves 1.0 Å towards the site, and then has 2 S at 2.50 Å.", "Where a closed shell's last filled and first empty orbitals lay close in energy and were at least partly localised, our DFT code relaxed it in r²SCAN+rVV10 both without spin and as a triplet. For the charge of −1, where they lay 0.61 eV apart, the triplet lies 0.16 eV higher than the closed shell. Our DFT code then ran HSE06 on both spins, each held at its own structure in r²SCAN+rVV10. In HSE06 the triplet at −1 is 0.18 eV higher than the closed shell. No state with opposed spins and no net moment was sought.", "The study in r²SCAN has these doubts, which the hybrid hasn't tested. With the Fermi level at the conduction-band bottom, S on Br's site and a distant vacancy of S together cost 1.4 eV less, so there this vacancy may turn into such a pair.", "The charge 0 is stable by only 0.06 eV, which is within this method's error, so it may not be stable at all. HSE06 often makes so wide a gap too narrow, by a few tenths of an eV or, in the widest, by over 2 eV, so levels may lie further from one edge or both than is given, and one just inside the true gap may be missed.", "Separate calculations, on this crystal or similar ones, suggest that, at a charge of −1, the vacancy may have a lower structure than this search found, in which an atom of another element has left its own site for the empty one. So the values that this is estimated to change most aren't given, and others may be off by some tenths of an eV. The other values and notes are for the structures that were found, which may persist behind a barrier that wasn't calculated."]}, "run_times": {"this_property": ["Our DFT code, r²SCAN single point, 2 runs (48 atoms): 24 s (36 k-points) and 37 s (12 k-points) on 16 vCPUs.", "Our DFT code, r²SCAN single point with band energies, 2 runs (48 atoms, 12 k-points): 36 s (bands at 38 k-points) and 37 s (bands at 37 k-points) on 16 vCPUs (AMD EPYC).", "Our DFT code, HSE06 single point with band energies (48 atoms, 4 k-points, bands at 3 k-points): 15 min on 32 vCPUs (Intel Xeon).", "Our DFT code, r²SCAN single point with band energies (48 atoms, 16 k-points, bands at 4 k-points): 39 s on 16 vCPUs (Intel Xeon).", "Our DFT code, r²SCAN DFPT Γ-point phonons, permittivity and Born charges with their ground state (48 atoms, 12 k-points, further k-points of its own for the field's response): 15 min on 16 vCPUs (Intel Xeon).", "pydefect, finite-size charge corrections, 16 runs: 2 to 6 s each on 4 vCPUs, summing to 49 s.", "Our DFT code, r²SCAN+rVV10 relaxation of a supercell's atoms, to compare its spins (95 atoms, 1 k-point, 3 steps): 5.2 min on 4 vCPUs (Intel Xeon).", "Our DFT code, r²SCAN+rVV10 relaxation of a supercell's atoms, to compare its spins (95 atoms, 1 k-point, spin-polarised, 18 steps): 9.0 min on 16 vCPUs (Intel Xeon).", "Our DFT code, HSE06 single point of a supercell, to compare its spins, 2 runs (95 atoms, 1 k-point): 4.2 min and 7.5 min (spin-polarised) on 4 vCPUs (Intel Xeon).", "Its runs, timed or not, include those on the perfect crystal, and the semilocal search for the defect's structures."]}}